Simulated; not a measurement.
{"formula": "Re", "space_group": "P6_3/mmc", "property": "barrier to an atom's migration", "of": {"atom": "Re", "mechanism": "vacancy", "path": "the easiest"}, "method": {"name": "r²SCAN in a supercell, on paths from nudged elastic bands in the learned potential PET-MAD", "program": "The DFT code, with UPET 0.3.1 and ASE 3.30 for the paths", "known_error": "For vacancies in eight pure metals in our tests, plain r²SCAN missed measured barriers by 0.12 eV on average."}, "notes": ["The barrier is the least energy, above the lowest form of one isolated vacancy, at which the hops that were found join into an endless path. The energy to make the vacancy, its binding to other defects, and zero-point motion are left out.", "The supercell has 48 atoms and repeats every 8.9 Å, with the crystal's lattice held. The vacancy is neutral, since the crystal is a metal.", "The potential's own values come from structures that the learned potential PET-MAD relaxed and DFT didn't. The potential was trained on r²SCAN.", "Fixed settings of the search for hops, unless a run says otherwise: BFGS relaxes the defect's forms to 0.015 eV/Å or for 150 steps, whichever comes first. A band starts with 5 to 9 images between its ends, and has springs of 1 eV/Å² and the improved tangent. FIRE moves it to 0.3 eV/Å or for 25 steps, and then, with its top image climbing and looser limits for the others, to 0.04 eV/Å or for 80 steps. A band that passes a resting place is split there. A top image that hasn't settled is then moved on its own, by BFGS. A hop is given up if its ends relax to other places, if over 0.12 eV/Å is left on its top image, or if an atom jumps over 2.2 Å between images. In a larger cell BFGS relaxes each form and saddle to 0.01 eV/Å or for 110 steps, with a saddle kept from moving along its band. Any band still running 120 minutes into the search is stopped, and so is any relaxation at 180 minutes.", "Fixed settings of DFT's correction of a hop: it takes up to 10 quasi-Newton steps, which start from the potential's force constants and move no atom over 0.2 Å. They end once the next is predicted to change the energy by under 0.02 eV, or 0.06 after the last that is allowed, and that change is added. A saddle whose first forces reach 0.15 eV/Å (rms) is also tested by a step off it.", "The values leave out spin–orbit coupling."], "caution": "Some of these results are doubtful; see the notes after them.", "values": {"barrier_eV": 1.09, "path_crosses_the_crystal": "in all three directions", "hops_calculated_in_DFT": [{"between": "two Re sites", "length_Å": 2.74, "saddle_above_the_lowest_form_eV": 1.09}, {"between": "two Re sites", "length_Å": 2.76, "direction": "along a", "saddle_above_the_lowest_form_eV": 1.76}], "neighbours_of_the_moving_atom": {"at_the_limiting_saddle": "4 Re at 2.54 Å", "nearest_other_atom_there": "Re at 3.01 Å", "nearest_Re_there_had_they_not_moved": "2.38 Å", "nearest_Re_when_it_is_on_its_lattice_site": "12 at 2.75 Å"}, "by_the_learned_potential_alone": {"barrier_without_size_correction_eV": 1.74, "energies_along_the_limiting_hop_without_size_correction_eV": [0.01, 0.25, 1.28, 1.74, 1.23, 0.25, 0.0], "limiting_hop_bows_by_Å": 0.0}}, "structure": {"cell": {"a": 2.758, "c": 4.462}, "sites": [["Re", "2c", "1/3", "2/3", 0.25]], "relaxed_in": "r²SCAN", "starting_structure": "a measured one from the Crystallography Open Database"}, "ground_state": {"method": "r²SCAN", "program": "dft", "energy_above_hull_meV_per_atom": 0, "magnetic_order": "none"}, "notes_on_the_results": {"notes": ["The barrier isn't corrected for the strain between the defect and its periodic copies, which is often worth 0.1 eV. The potential's correction, from a cell of 288 atoms (16.6 Å), wasn't applied, since the potential is too far from r²SCAN here.", "On the potential's vacancy and saddle, r²SCAN found forces of 0.24 eV/Å (rms). Relaxing them in r²SCAN moved atoms by up to 0.11 Å. That took 1 step for the vacancy and 2 steps for the saddle.", "In the supercell the potential has 1.74 eV for the saddle that limits its own easiest path, and on the same structures, with no atom moved, a second potential, PET-OMat, has 1.48 eV.", "The search follows a limited number of forms and hops, and can miss a lower path. Of 3 candidate hops, 2 were followed to a saddle.", "The remaining notes are on the crystal's structure and ground state.", "Learned potentials relaxed some other structures of this formula and put them higher, and DFT didn't calculate them, so one may still be lower."]}, "run_times": {"this_property": ["The learned potential PET-MAD, relaxations and nudged elastic bands for a vacancy's hops (47 atoms, at least 2 paths, minima and saddles relaxed again with 287 atoms): 75 s on 16 vCPUs (AMD EPYC).", "The learned potential PET-MAD, finite-difference Hessian to precondition DFT's steps, 3 runs (47 atoms): 43 to 49 s each on 4 vCPUs (AMD EPYC), summing to 2.3 min.", "r²SCAN single point, 11 runs (47 atoms, 5×5×5 k-mesh): 77 s to 4.8 min each on 16 vCPUs, summing to 24 min.", "Together these used 7.0 vCPU-hours."]}}